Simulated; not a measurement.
{"formula": "TiWGe", "space_group": "Pnma", "property": "Bader charges", "method": {"name": "r²SCAN, with Bader's analysis of the density", "program": "our DFT code", "known_error": "In our tests on over 100 crystals, our DFT code's and VASP's mean charges of an element differed by 0.01 e in the median, and by about 0.3 e at most, in perchlorates, where our DFT code's match a calculation with all the electrons."}, "notes": ["A Bader charge is not an oxidation state: in a salt it's usually smaller, and in an alloy it also counts how the atoms share the space.", "Our own script averages the atoms' charges, and gives any maximum of the density on a bond between two like atoms of a non-metal or metalloid to those atoms.", "Electrons between the atoms, as in an electride, count as an atom's unless the density has a maximum there.", "The values leave out spin–orbit coupling."], "values": {"mean_charges_e": {"Ti": 1.32, "W": -0.15, "Ge": -1.17}, "mean_basin_volumes_Å3": {"Ti": 10.7, "W": 18.4, "Ge": 18.3}}, "structure": {"cell": {"a": 6.78, "b": 3.408, "c": 8.212}, "sites": [["Ti", "4c", 0.0525, 0.25, 0.1686], ["W", "4c", 0.1317, 0.25, 0.5628], ["Ge", "4c", 0.2412, 0.25, 0.8596]], "relaxed_in": "r²SCAN", "starting_structure": "a calculated one from the Alexandria database"}, "ground_state": {"method": "r²SCAN", "program": "our DFT code", "energy_above_hull_meV_per_atom": 61, "magnetic_order": "none"}, "run_times": {"this_property": ["Our DFT code, r²SCAN single point with Bader charges (12 atoms, 480 k-points): 20 s on 16 vCPUs (AMD EPYC)."]}}